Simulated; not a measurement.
{"formula": "CaNi2O3(O2)", "space_group": "Pmmn", "property": "relaxed structure and formation energy", "method": {"name": "r²SCAN+U (U = 2.4 eV on Ni)", "program": "dft", "known_error": "On oxides and halides with a U in our tests, it missed measured formation enthalpies by 0.03 eV per atom and volumes by 1% on average. Its competing phases and elements may have used any of our builds. Put on one zero, their energies agreed within 0.13 meV per atom in nine of ten, but about one magnetic run in fifty ended in another state."}, "notes": ["A learned potential took the relaxation's first steps, and DFT finished it. No distortion of lower symmetry was looked for, except any that an order of spins or orbitals brings, so the crystal may be unstable against one.", "The hull is built from a list of measured and predicted phases of these elements, in the same method. Most of those were relaxed by a learned potential and then loosely by DFT, which in a few left the potential's cell as it was.", "The energies of the metals with a U, and of O₂, F₂ and Cl₂, each have a shift that is fitted to measured formation enthalpies.", "A label such as O1 counts that element's sites, in the structure's order.", "The formation energy is relative to fcc Ca, Ni's fitted energy and O₂'s fitted energy.", "Our list of phases has no other structure of this formula, so none was compared.", "Its gap is called direct or indirect in the zone of the magnetic cell, which is twice as large as the crystal's primitive cell and folds its bands.", "In our tests on oxides, the gap in r²SCAN with a U missed measured ones by 0.5 eV on average, and was about as often too wide as too narrow.", "r²SCAN+U can choose the wrong magnetic order, or give one to a crystal that really has none.", "With a U, an order of the d orbitals can distort a crystal far more than it really does."], "caution": "Some of these results are doubtful; see the notes after them.", "values": {"formation_energy_eV_per_atom": -1.348, "energy_above_hull_meV_per_atom": 124, "band_gap_eV": 0.41, "gap_is_direct": true, "least_direct_gap_eV": 0.41, "density_g_per_cm3": 3.84, "volume_Å3_per_atom": 12.85, "magnetic_order": "antiferromagnetic", "kind_of_order_is_decided_in_this_method": true, "net_moment_μB_per_formula_unit": 0.0, "dimensions_of_bonding": 3, "is_polar": false, "nearest_neighbours_Å": {"O–O": 1.47, "Ni–O": 1.81, "Ca–O": 2.3}, "neighbours": {"Ca": "8 O (2 at 2.30, 4 at 2.37 and 2 at 2.64 Å)", "Ni": "5 O at 1.81 to 1.95 Å", "O1": "2 Ni at 1.81 Å (119° apart) and 2 Ca at 2.30 Å", "O2": "3 Ni (1 at 1.86 and 2 at 1.91 Å) and 1 Ca at 2.64 Å", "O3": "1 O at 1.47 Å, 1 Ni at 1.95 Å (O–O–Ni 115°) and 2 Ca at 2.37 Å"}, "shortest_distances_of_other_pairs_Å": {"Ni–Ni": 2.77, "Ca–Ni": 3.34, "Ca–Ca": 3.63}, "lowest_mixture_of_other_formulas": [{"formula": "Ni7O8", "space_group": "Fm-3m", "share_of_atoms": 0.536, "formation_energy_eV_per_atom": -1.166, "structure_is_from": "our own calculations"}, {"formula": "CaO2", "space_group": "C2/c", "share_of_atoms": 0.375, "formation_energy_eV_per_atom": -2.259, "structure_is_from": "OQMD"}, {"formula": "O2", "share_of_atoms": 0.089}], "energy_above_that_mixture_meV_per_atom": 124}, "structure": {"origin_choice": 2, "cell": {"a": 3.633, "b": 10.411, "c": 5.434}, "sites": [["Ca", "2a", 0.25, 0.25, 0.0583], ["Ni", "4e", 0.25, 0.6002, 0.5134], ["O", "2b", 0.25, 0.75, 0.6811], ["O", "4e", 0.25, 0.068, 0.3955], ["O", "4e", 0.25, 0.6792, 0.1881]], "relaxed_in": "r²SCAN+U (U = 2.4 eV on Ni)", "before_relaxation": {"source": "a calculated one from the Alexandria database", "space_group": "Cmcm", "cell": {"a": 3.912, "b": 12.068, "c": 10.747}, "sites": [["Ca", "4c", 0, 0.0844, 0.25], ["Ni", "8f", 0, 0.255, 0.5984], ["O", "4c", 0, 0.6625, 0.25], ["O", "8f", 0, 0.1055, 0.6863], ["O", "8f", 0, 0.2102, 0.0728]]}}, "notes_on_the_results": {"notes": ["The crystal's relaxation began in space group Cmcm with 16 atoms in the primitive cell, and didn't keep that symmetry.", "Through its 8 O, Ca shares faces with 2 Ca, edges with 4 Ni, and corners with 6 Ni. Through its 5 O, Ni shares edges with 2 Ca and 2 Ni, and corners with 3 Ca and 3 Ni (Ni–O–Ni 119 to 144°).", "Occupations of the d shells' natural orbitals, out of 1 for each spin, with U = 2.4 eV on Ni: Ni, majority 1.00, 0.99 × 3, 0.61 and minority 1.00, 0.98 × 2, 0.37, 0.23.", "The electrons with a U may settle in several states, and this is the lowest that a search found in this cell. The orbitals with a U have less symmetry than the starting structure, and the atoms were free to follow."]}, "run_times": {"relaxation_and_ground_state": ["The learned potential PET-OMat, first guess at the structure, which DFT may not use (16 atoms): 10 s on 4 vCPUs (AMD EPYC).", "r²SCAN+U single point, 19 runs: from 13 s (16 atoms, 96 k-points, light settings) to 42 s (16 atoms, 96 k-points, spin-polarised, light settings) on 4 vCPUs (AMD EPYC), summing to 9.7 min.", "r²SCAN+U single point, 52 runs (spin-polarised): from 8 s (16 atoms, 96 k-points, light settings) to 83 s (32 atoms, 216 k-points) on 16 vCPUs (AMD EPYC), summing to 22 min.", "r²SCAN+U search for the lowest filling of the orbitals, 3 runs (spin-polarised, light settings): from 52 s (16 atoms, 16 k-points) to 1.8 min (16 atoms, 12 k-points) on 4 vCPUs (AMD EPYC), summing to 3.6 min.", "r²SCAN+U relaxation, 23 runs (spin-polarised): from 22 s (32 atoms, 48 k-points, 2 steps) to 2.3 min (32 atoms, 90 k-points, 17 steps) on 16 vCPUs (AMD EPYC), summing to 27 min.", "r²SCAN+U single point, 7 runs (spin-polarised, light settings): from 9 s (16 atoms, 80 k-points) to 16 s (32 atoms, 40 k-points) on 16 vCPUs (AMD EPYC), summing to 85 s.", "r²SCAN+U single point with band energies, 2 runs (32 atoms, 96 k-points, spin-polarised): 27 s (bands at 5 k-points) and 70 s (bands at 115 k-points) on 16 vCPUs (AMD EPYC).", "Together these used 15 vCPU-hours."]}}